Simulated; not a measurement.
{"material": "AlAs₀.₅₆₂₅Sb₀.₄₃₇₅/CdS on InP(110)", "family": "junctions between semiconductors of different families", "design": {"substrate": "InP", "face": "110", "first": "AlAs0.5625Sb0.4375", "second": "CdS"}, "junction": "AlAs₀.₅₆₂₅Sb₀.₄₃₇₅/CdS on InP(110)", "substrate": "InP", "face": "110", "method": "VASP. Each layer is strained to the substrate's lattice and relaxed in r²SCAN+rVV10. Its band edges are HSE06's, plus the shift that spin–orbit coupling gives the valence edge in r²SCAN. A superlattice of the two, relaxed in r²SCAN, lines them up. An alloy's conduction edge is the centre of its lowest unfolded valley. Its valence edge comes from the centre of its cell's three top levels, split again by the standard three-band formula, with its parents' calculated splitting under this strain and the cell's own strength of spin–orbit coupling.", "check_against_measurements": {"summary": "Against 14 measured junctions between families, the barrier for holes missed by 0.38 eV on average and by up to 0.75. Ten have germanium or its tin alloy as one side, six of them from one laboratory, and all ten steps came out too large in size. Only two join a III–V to a II–VI, and both came out about 0.2 eV too small. The other two, with silicon and copper chloride, came out 0.6 eV too small, and silicon-rich layers were left out of these rules after that was seen. Ten were measured on (001), where the offset depends on the interface's make-up, and all were calculated on (110). Barriers for electrons missed by 0.34 on average, their changes were no better than predicting none, and the gaps weren't scored.", "properties": {"barrier for holes": {"bar": "missed, with values 0.38 eV off on average against a bar of 0.34, though its error in a change is 0.17 where predicting no change has 0.49", "least_change_taken_as_resolved": "0.65 eV"}}, "failed": {"barrier for electrons": "an error in a change of 0.34 eV, against a bar of 0.17 and 0.33 for predicting no change"}}, "limits": "The atoms are at rest and the interfaces abrupt. Each layer is taken as coherent and uniform, whether or not it could be grown so. This method's gaps are mostly too small, by up to about 0.3 eV in cubic III–V compounds, 0.5 in cubic II–VI ones and 0.9 in ZnO, so it can close a narrow gap that is really open. Real interfaces between families mix and dope each other, which is left out. Against the centre of the top levels in cells of 256 atoms, in r²SCAN without spin–orbit coupling, an alloy's valence edge was mostly within 0.04 eV, but up to 0.12 too low in alloys of very unlike anions, whose highest, partly localised level lay up to 0.18 above it. The small cell also mixes the valleys, so the conduction edge can lie 0.3 eV above the cell's lowest level, and is then uncertain by about 0.1.", "definition": "A barrier is the step in energy that a carrier meets in passing from the first layer into the second, as the mean of the superlattice's two interfaces. For electrons it is the second layer's conduction edge less the first's, and for holes the first layer's valence edge less the second's.", "barriers_eV": {"HSE06": {"electrons": -0.988, "holes": 1.365}, "HSE06 with spin–orbit coupling": {"electrons": -0.988, "holes": 1.509}}, "alignment_as_calculated": "of type II, with electrons in the second layer and holes in the first, whose edges lie 0.58 eV apart (within the method's error of touching)", "first_layer": {"material": "AlAs0.5625Sb0.4375", "cell": "one special quasirandom structure of 32 atoms", "unstrained_a_by_Vegards_law_A": 5.884, "mean_strain_in_plane_percent": 0.02, "strain_along_growth_axis_percent": 0.01, "mean_tensile_stress_in_plane_GPa": 0.1, "mean_bond_lengths_A": {"Al–As": 2.483, "Al–Sb": 2.639}, "band_gap_eV": {"HSE06": 1.716, "HSE06 with spin–orbit coupling": 1.565}, "HSE06_valleys_above_conduction_edge_eV": {"X": [0.05, 0.05, 0.0], "Δ": [0.15, 0.15, 0.09], "Γ": [0.5], "L": [0.5, 0.51, 0.51, 0.52]}, "splitting_of_top_two_valence_bands_from_its_parents_under_this_strain_eV": 0.001, "small_cells_own_highest_level_above_the_valence_edge_eV": 0.078, "structure_before_relaxing": {"cell_A": [[8.323, 0.0, 0.0], [0.0, 11.77, 0.0], [0.0, 0.0, 8.32]], "symbols": ["Al", "As", "Al", "As", "Al", "Sb", "Al", "As", "Al", "As", "Al", "As", "Al", "Sb", "Al", "Sb", "Al", "As", "Al", "As", "Al", "As", "Al", "Sb", "Al", "As", "Al", "Sb", "Al", "Sb", "Al", "Sb"], "positions_A": [[0.0, 0.0, 1.04], [0.0, 1.471, 3.12], [2.081, 2.942, 3.12], [2.081, 4.414, 1.04], [0.0, 0.0, 5.2], [0.0, 1.471, 7.28], [2.081, 2.942, 7.28], [2.081, 4.414, 5.2], [0.0, 5.885, 1.04], [0.0, 7.356, 3.12], [2.081, 8.828, 3.12], [2.081, 10.299, 1.04], [0.0, 5.885, 5.2], [0.0, 7.356, 7.28], [2.081, 8.828, 7.28], [2.081, 10.299, 5.2], [4.161, 0.0, 1.04], [4.161, 1.471, 3.12], [6.242, 2.942, 3.12], [6.242, 4.414, 1.04], [4.161, 0.0, 5.2], [4.161, 1.471, 7.28], [6.242, 2.942, 7.28], [6.242, 4.414, 5.2], [4.161, 5.885, 1.04], [4.161, 7.356, 3.12], [6.242, 8.828, 3.12], [6.242, 10.299, 1.04], [4.161, 5.885, 5.2], [4.161, 7.356, 7.28], [6.242, 8.828, 7.28], [6.242, 10.299, 5.2]]}, "structure_after_relaxing": {"cell_A": [[8.323, 0.0, 0.0], [0.0, 11.77, 0.0], [0.0, 0.0, 8.322]], "symbols": ["Al", "As", "Al", "As", "Al", "Sb", "Al", "As", "Al", "As", "Al", "As", "Al", "Sb", "Al", "Sb", "Al", "As", "Al", "As", "Al", "As", "Al", "Sb", "Al", "As", "Al", "Sb", "Al", "Sb", "Al", "Sb"], "positions_A": [[0.116, 0.001, 1.158], [0.036, 1.544, 3.073], [2.091, 2.948, 3.108], [2.096, 4.383, 1.086], [0.002, 0.119, 5.071], [0.024, 1.521, 7.314], [2.167, 3.067, 7.287], [2.1, 4.373, 5.148], [0.007, 5.749, 1.137], [0.039, 7.293, 3.079], [2.097, 8.739, 3.016], [2.107, 10.331, 1.116], [0.124, 5.853, 5.093], [0.044, 7.294, 7.31], [2.081, 8.949, 7.411], [2.1, 10.322, 5.155], [4.053, 0.09, 1.067], [4.129, 1.532, 3.088], [6.237, 2.848, 3.016], [6.225, 4.39, 1.102], [4.152, 0.202, 5.187], [4.118, 1.531, 7.324], [6.136, 2.968, 7.408], [6.23, 4.388, 5.165], [4.154, 5.77, 1.154], [4.124, 7.298, 3.078], [6.229, 8.623, 3.109], [6.226, 10.327, 1.097], [4.044, 5.875, 5.078], [4.122, 7.296, 7.311], [6.245, 8.828, 7.277], [6.218, 10.328, 5.132]]}}, "second_layer": {"material": "CdS", "cell": "four atoms", "unstrained_a_by_Vegards_law_A": 5.863, "mean_strain_in_plane_percent": 0.38, "strain_along_growth_axis_percent": -0.43, "mean_tensile_stress_in_plane_GPa": 0.3, "mean_bond_lengths_A": {"Cd–S": 2.541}, "band_gap_eV": {"HSE06": 2.094, "HSE06 with spin–orbit coupling": 2.087}, "HSE06_valleys_above_conduction_edge_eV": {"Γ": [-0.0], "L": [1.93, 1.93, 1.98, 1.98], "X": [2.35, 2.35, 2.36], "Δ": [2.46, 2.46, 2.47]}, "r2SCAN_splitting_of_top_two_valence_bands_eV": 0.024, "structure_before_relaxing": {"cell_A": [[4.161, 0.0, 0.0], [0.0, 5.885, 0.0], [0.0, 0.0, 4.136]], "symbols": ["Cd", "S", "Cd", "S"], "positions_A": [[0.0, 0.0, 1.034], [0.0, 1.471, 3.102], [2.081, 2.942, 3.102], [2.081, 4.414, 1.034]]}, "structure_after_relaxing": {"cell_A": [[4.161, 0.0, 0.0], [0.0, 5.885, 0.0], [0.0, 0.0, 4.128]], "symbols": ["Cd", "S", "Cd", "S"], "positions_A": [[0.0, -0.005, 1.032], [-0.0, 1.477, 3.096], [2.081, 2.937, 3.096], [2.081, 4.419, 1.032]]}}, "superlattice_before_relaxing": {"cell_A": [[8.323, 0.0, 0.0], [0.0, 11.77, 0.0], [0.0, 0.0, 33.156]], "symbols": ["Al", "As", "Al", "As", "Al", "Sb", "Al", "As", "Al", "As", "Al", "As", "Al", "Sb", "Al", "Sb", "Al", "As", "Al", "As", "Al", "As", "Al", "Sb", "Al", "As", "Al", "Sb", "Al", "Sb", "Al", "Sb", "Al", "As", "Al", "As", "Al", "Sb", "Al", "As", "Al", "As", "Al", "As", "Al", "Sb", "Al", "Sb", "Al", "As", "Al", "As", "Al", "As", "Al", "Sb", "Al", "As", "Al", "Sb", "Al", "Sb", "Al", "Sb", "Cd", "S", "Cd", "S", "Cd", "S", "Cd", "S", "Cd", "S", "Cd", "S", "Cd", "S", "Cd", "S", "Cd", "S", "Cd", "S", "Cd", "S", "Cd", "S", "Cd", "S", "Cd", "S", "Cd", "S", "Cd", "S", "Cd", "S", "Cd", "S", "Cd", "S", "Cd", "S", "Cd", "S", "Cd", "S", "Cd", "S", "Cd", "S", "Cd", "S", "Cd", "S", "Cd", "S", "Cd", "S", "Cd", "S", "Cd", "S", "Cd", "S", "Cd", "S"], "positions_A": [[0.116, 0.001, 1.158], [0.036, 1.544, 3.073], [2.091, 2.948, 3.108], [2.096, 4.383, 1.086], [0.002, 0.119, 5.071], [0.024, 1.521, 7.314], [2.167, 3.067, 7.287], [2.1, 4.373, 5.148], [0.007, 5.749, 1.137], [0.039, 7.293, 3.079], [2.097, 8.739, 3.016], [2.107, 10.331, 1.116], [0.124, 5.853, 5.093], [0.044, 7.294, 7.31], [2.081, 8.949, 7.411], [2.1, 10.322, 5.155], [4.053, 0.09, 1.067], [4.129, 1.532, 3.088], [6.237, 2.848, 3.016], [6.225, 4.39, 1.102], [4.152, 0.202, 5.187], [4.118, 1.531, 7.324], [6.136, 2.968, 7.408], [6.23, 4.388, 5.165], [4.154, 5.77, 1.154], [4.124, 7.298, 3.078], [6.229, 8.623, 3.109], [6.226, 10.327, 1.097], [4.044, 5.875, 5.078], [4.122, 7.296, 7.311], [6.245, 8.828, 7.277], [6.218, 10.328, 5.132], [0.116, 0.001, 9.48], [0.036, 1.544, 11.395], [2.091, 2.948, 11.43], [2.096, 4.383, 9.408], [0.002, 0.119, 13.393], [0.024, 1.521, 15.636], [2.167, 3.067, 15.609], [2.1, 4.373, 13.47], [0.007, 5.749, 9.459], [0.039, 7.293, 11.401], [2.097, 8.739, 11.338], [2.107, 10.331, 9.438], [0.124, 5.853, 13.415], [0.044, 7.294, 15.632], [2.081, 8.949, 15.733], [2.1, 10.322, 13.477], [4.053, 0.09, 9.389], [4.129, 1.532, 11.41], [6.237, 2.848, 11.338], [6.225, 4.39, 9.424], [4.152, 0.202, 13.509], [4.118, 1.531, 15.646], [6.136, 2.968, 15.73], [6.23, 4.388, 13.487], [4.154, 5.77, 9.476], [4.124, 7.298, 11.4], [6.229, 8.623, 11.431], [6.226, 10.327, 9.419], [4.044, 5.875, 13.4], [4.122, 7.296, 15.633], [6.245, 8.828, 15.599], [6.218, 10.328, 13.454], [0.0, 11.765, 17.676], [0.0, 1.477, 19.74], [2.081, 2.937, 19.74], [2.081, 4.419, 17.676], [0.0, 11.765, 21.804], [0.0, 1.477, 23.868], [2.081, 2.937, 23.868], [2.081, 4.419, 21.804], [0.0, 11.765, 25.932], [0.0, 1.477, 27.996], [2.081, 2.937, 27.996], [2.081, 4.419, 25.932], [0.0, 11.765, 30.06], [0.0, 1.477, 32.124], [2.081, 2.937, 32.124], [2.081, 4.419, 30.06], [0.0, 5.88, 17.676], [0.0, 7.362, 19.74], [2.081, 8.822, 19.74], [2.081, 10.304, 17.676], [0.0, 5.88, 21.804], [0.0, 7.362, 23.868], [2.081, 8.822, 23.868], [2.081, 10.304, 21.804], [0.0, 5.88, 25.932], [0.0, 7.362, 27.996], [2.081, 8.822, 27.996], [2.081, 10.304, 25.932], [0.0, 5.88, 30.06], [0.0, 7.362, 32.124], [2.081, 8.822, 32.124], [2.081, 10.304, 30.06], [4.161, 11.765, 17.676], [4.161, 1.477, 19.74], [6.242, 2.937, 19.74], [6.242, 4.419, 17.676], [4.161, 11.765, 21.804], [4.161, 1.477, 23.868], [6.242, 2.937, 23.868], [6.242, 4.419, 21.804], [4.161, 11.765, 25.932], [4.161, 1.477, 27.996], [6.242, 2.937, 27.996], [6.242, 4.419, 25.932], [4.161, 11.765, 30.06], [4.161, 1.477, 32.124], [6.242, 2.937, 32.124], [6.242, 4.419, 30.06], [4.161, 5.88, 17.676], [4.161, 7.362, 19.74], [6.242, 8.822, 19.74], [6.242, 10.304, 17.676], [4.161, 5.88, 21.804], [4.161, 7.362, 23.868], [6.242, 8.822, 23.868], [6.242, 10.304, 21.804], [4.161, 5.88, 25.932], [4.161, 7.362, 27.996], [6.242, 8.822, 27.996], [6.242, 10.304, 25.932], [4.161, 5.88, 30.06], [4.161, 7.362, 32.124], [6.242, 8.822, 32.124], [6.242, 10.304, 30.06]]}, "superlattice_after_relaxing": {"cell_A": [[8.323, 0.0, 0.0], [0.0, 11.77, 0.0], [0.0, 0.0, 33.156]], "symbols": ["Al", "As", "Al", "As", "Al", "Sb", "Al", "As", "Al", "As", "Al", "As", "Al", "Sb", "Al", "Sb", "Al", "As", "Al", "As", "Al", "As", "Al", "Sb", "Al", "As", "Al", "Sb", "Al", "Sb", "Al", "Sb", "Al", "As", "Al", "As", "Al", "Sb", "Al", "As", "Al", "As", "Al", "As", "Al", "Sb", "Al", "Sb", "Al", "As", "Al", "As", "Al", "As", "Al", "Sb", "Al", "As", "Al", "Sb", "Al", "Sb", "Al", "Sb", "Cd", "S", "Cd", "S", "Cd", "S", "Cd", "S", "Cd", "S", "Cd", "S", "Cd", "S", "Cd", "S", "Cd", "S", "Cd", "S", "Cd", "S", "Cd", "S", "Cd", "S", "Cd", "S", "Cd", "S", "Cd", "S", "Cd", "S", "Cd", "S", "Cd", "S", "Cd", "S", "Cd", "S", "Cd", "S", "Cd", "S", "Cd", "S", "Cd", "S", "Cd", "S", "Cd", "S", "Cd", "S", "Cd", "S", "Cd", "S", "Cd", "S", "Cd", "S"], "positions_A": [[0.099, 0.171, 1.051], [0.033, 1.74, 2.962], [2.088, 3.158, 3.106], [2.082, 4.622, 1.144], [0.001, 0.319, 4.978], [0.022, 1.712, 7.236], [2.166, 3.26, 7.272], [2.103, 4.566, 5.143], [0.006, 5.967, 1.067], [0.039, 7.498, 3.022], [2.087, 8.951, 3.01], [2.078, 10.493, 1.1], [0.125, 6.04, 5.03], [0.045, 7.493, 7.248], [2.082, 9.149, 7.39], [2.102, 10.531, 5.141], [4.066, 0.159, 1.096], [4.132, 1.727, 3.027], [6.238, 3.067, 2.985], [6.244, 4.621, 1.094], [4.156, 0.411, 5.138], [4.121, 1.731, 7.275], [6.138, 3.165, 7.382], [6.228, 4.584, 5.143], [4.158, 5.96, 1.049], [4.122, 7.501, 2.982], [6.234, 8.819, 3.108], [6.248, 10.457, 1.064], [4.044, 6.073, 4.994], [4.122, 7.497, 7.237], [6.247, 9.03, 7.273], [6.217, 10.53, 5.124], [0.117, 0.199, 9.41], [0.038, 1.743, 11.322], [2.089, 3.156, 11.405], [2.095, 4.586, 9.381], [-0.002, 0.294, 13.296], [0.01, 1.664, 15.532], [2.162, 3.166, 15.537], [2.094, 4.58, 13.459], [0.007, 5.953, 9.4], [0.04, 7.493, 11.341], [2.099, 8.936, 11.323], [2.109, 10.529, 9.416], [0.118, 6.068, 13.355], [0.017, 7.501, 15.567], [2.081, 9.074, 15.717], [2.101, 10.51, 13.475], [4.057, 0.286, 9.328], [4.128, 1.737, 11.329], [6.239, 3.051, 11.311], [6.227, 4.59, 9.392], [4.16, 0.383, 13.391], [4.141, 1.719, 15.469], [6.148, 3.097, 15.662], [6.237, 4.595, 13.467], [4.155, 5.971, 9.406], [4.123, 7.489, 11.338], [6.228, 8.811, 11.453], [6.227, 10.519, 9.429], [4.05, 6.076, 13.34], [4.144, 7.501, 15.556], [6.24, 9.044, 15.708], [6.22, 10.505, 13.504], [0.0, 11.694, 17.633], [0.002, 1.262, 19.815], [2.085, 2.707, 19.701], [2.11, 4.213, 17.595], [0.002, 11.549, 21.876], [0.001, 1.266, 23.934], [2.082, 2.734, 23.868], [2.077, 4.195, 21.779], [0.002, 11.558, 26.006], [-0.0, 1.25, 28.087], [2.082, 2.711, 28.024], [2.081, 4.193, 25.957], [0.003, 11.551, 30.171], [0.031, 1.344, 32.231], [2.081, 2.943, 32.315], [2.082, 4.196, 30.085], [-0.005, 5.724, 17.634], [-0.004, 7.14, 19.776], [2.08, 8.601, 19.734], [2.116, 10.204, 17.701], [0.002, 5.674, 21.854], [0.001, 7.143, 23.927], [2.081, 8.615, 23.896], [2.078, 10.079, 21.814], [0.002, 5.667, 26.002], [-0.0, 7.144, 28.078], [2.082, 8.615, 28.041], [2.082, 10.09, 25.971], [0.005, 5.649, 30.14], [0.033, 7.146, 32.244], [2.082, 8.77, 32.303], [2.084, 10.089, 30.112], [4.155, 11.818, 17.474], [4.158, 1.25, 19.745], [6.237, 2.697, 19.766], [6.207, 4.203, 17.674], [4.156, 11.549, 21.823], [4.158, 1.256, 23.901], [6.239, 2.727, 23.893], [6.243, 4.203, 21.818], [4.159, 11.566, 25.993], [4.162, 1.246, 28.088], [6.241, 2.716, 28.034], [6.241, 4.199, 25.97], [4.16, 11.562, 30.191], [4.134, 1.345, 32.271], [6.246, 2.891, 32.306], [6.244, 4.195, 30.098], [4.161, 5.784, 17.668], [4.16, 7.149, 19.82], [6.237, 8.607, 19.726], [6.202, 10.194, 17.683], [4.157, 5.66, 21.877], [4.159, 7.143, 23.936], [6.24, 8.61, 23.871], [6.242, 10.087, 21.801], [4.159, 5.665, 26.007], [4.163, 7.144, 28.078], [6.242, 8.615, 27.988], [6.24, 10.098, 25.933], [4.159, 5.647, 30.135], [4.132, 7.145, 32.232], [6.243, 8.666, 32.165], [6.24, 10.097, 30.046]]}, "run_times": ["r²SCAN+rVV10 relaxation of a strained layer in VASP, 2 runs (4 to 32 atoms): 118 to 1,021 s each on 16 vCPUs (AMD EPYC).", "r²SCAN and HSE06 levels of a strained layer in VASP, 2 runs (4 to 32 atoms): 110 to 639 s each on 16 vCPUs (AMD EPYC).", "r²SCAN levels of a strained layer, without and with spin–orbit coupling, in VASP, 2 runs (4 to 32 atoms): 64 to 520 s each on 16 vCPUs (AMD EPYC).", "r²SCAN relaxation of the superlattice in VASP (128 atoms): 1,623 s on 60 vCPUs (Intel Xeon)."]}